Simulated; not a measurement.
{"formula": "KEuPSe4", "space_group": "P2_1/m", "property": "band gap", "method": {"name": "HSE06, without phonons or spin–orbit coupling", "program": "our DFT code", "known_error": "In our tests on three rock-salt chalcogenides of divalent europium, HSE06's gap was 1 to 1.5 eV narrower than the measured one, and we have no test on its other compounds."}, "notes": ["Whether the gap is direct is judged in the zone of the magnetic cell, which is twice as large as the crystal's primitive cell and folds its bands.", "With divalent europium this gap depends on the code: VASP's is usually about 0.3 eV narrower than our DFT code's.", "HSE06 with spin–orbit coupling isn't set up here for magnets.", "The remaining notes are on the crystal's structure and ground state.", "r²SCAN can make the volume of a compound of divalent Eu 5% too small.", "r²SCAN puts europium's filled 4f states too high, so the real gap may be much wider than r²SCAN's.", "r²SCAN+rVV10 can choose the wrong magnetic order, or give one to a crystal that really has none."], "caution": "The crystal's structure or ground state is in some doubt; see the notes after the results.", "values": {"band_gap_eV": 1.55, "gap_type": "indirect, but nearly direct", "least_direct_gap_eV": 1.58, "band_gap_with_spin_orbit_eV": null}, "structure": {"cell": {"a": 6.797, "b": 6.902, "c": 8.912, "beta": 107.77}, "sites": [["K", "2e", 0.2266, 0.25, 0.4308], ["Eu", "2e", 0.2715, 0.25, 0.9512], ["P", "2e", 0.702, 0.25, 0.8044], ["Se", "2e", 0.8787, 0.25, 0.0586], ["Se", "2e", 0.9021, 0.25, 0.6514], ["Se", "4f", 0.4938, 0.5042, 0.7583]], "relaxed_in": "r²SCAN+rVV10", "starting_structure": "a measured one from the Crystallography Open Database"}, "measured": ["The measured optical gap is 1.88 eV, at an unstated temperature, taken here to be of the form with space group P2_1/m (Aitken et al., Inorganic Chemistry, 2000).", "A measured optical gap includes the effect of vibrations, which usually narrow it, by as much as 1 eV in the widest gaps. The exciton's binding lowers it too, and only some calculations include that. It can lie above a calculated one where the gap is indirect or forbidden, or where it is read from a Tauc plot, which depends on the kind of transition that is assumed."], "ground_state": {"method": "r²SCAN+rVV10", "program": "our DFT code", "energy_above_hull_meV_per_atom": 13, "band_gap_eV": 0.16, "magnetic_order": "antiferromagnetic", "kind_of_order_is_decided_in_this_method": false}, "notes_on_the_results": {"notes": ["The remaining notes are on the crystal's structure and ground state.", "The magnetic order is undecided, since the lowest states are too close to rank with confidence."]}, "run_times": {"this_property": ["Our DFT code, HSE06 single point with band energies (28 atoms, 9 k-points, bands at 9 k-points, spin-polarised): 2.7 min on 32 vCPUs (AMD EPYC)."]}}